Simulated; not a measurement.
{"formula": "Nb0.5V0.5Al3", "space_group": "I4/mmm", "property": "random alloy", "of": {"alloy": "Nb1-xVxAl3", "x": 0.5}, "method": {"name": "r²SCAN on a special quasirandom cell of 64 atoms, at 0 K and without the entropy of mixing", "program": "The DFT code, and icet 4.0 for the arrangement", "known_error": "We have no test on such alloys, and in our tests on eight alloys of two metals, the mixing energy missed the measured or fitted one by 17 meV per atom on average, and by 48 in Cu–Au."}, "notes": ["Neither end member was found to have moments, and the cell was calculated without spin.", "The distances are means over each shared site's 12 nearest atoms.", "The formation energy is relative to bcc Nb, bcc V and fcc Al."], "values": {"mixing_energy_meV_per_atom": 7.6, "interaction_parameter_eV_per_shared_site": 0.122, "formation_energy_eV_per_atom": -0.401, "density_g_per_cm3": 4.2, "volume_Å3_per_atom": 15.12, "volume_above_vegards_law_percent": 0.2, "mean_nearest_neighbour_distances_Å": {"Nb–Al": 2.8, "V–Al": 2.76}}, "structure": {"cell": {"a": 3.79, "c": 8.423}, "sites": [[{"Nb": 0.5, "V": 0.5}, "2a", 0, 0, 0], ["Al", "2b", 0, 0, 0.5], ["Al", "4d", 0, 0.5, 0.25]], "relaxed_in": "r²SCAN", "starting_structure": "one between the relaxed NbAl3 and VAl3, both begun in the structure of NbAl3, which is a calculated one from the Materials Project"}, "ground_state": {"method": "r²SCAN", "program": "dft", "energy_above_hull_meV_per_atom": 8}, "notes_on_the_results": {"notes": ["The mixing energy takes the end members on the cell's own k-points, and would be 7.6 meV per atom with them on their usual meshes. In our tests on small cells of metals, the k-points left errors of up to 4 meV per atom in the mixing energy.", "The structure is the supercell's average, in NbAl3's symmetry, and the atoms lie up to 0.06 Å from its sites. A learned potential took the relaxation's first steps, and DFT finished it.", "Another structure of this formula, one built by analogy with a form of TaNbAl₆, in space group P4/mmm, lies 2 meV per atom below the crystal, which counts as a tie, and has nearly the same volume."]}, "run_times": {"this_property": ["r²SCAN single point, 13 runs: from 1 s (4 atoms, 600 k-points, light settings) to 11 s (8 atoms, 300 k-points, spin-polarised, light settings) on 4 vCPUs, summing to 67 s.", "r²SCAN single point (64 atoms, 5×5×5 k-mesh): 4.2 min on 16 vCPUs (AMD EPYC).", "r²SCAN relaxation, 2 runs (4 atoms, 600 k-points, 4 steps): 4 to 6 s each on 4 vCPUs (AMD EPYC).", "r²SCAN relaxation, 3 runs (4 steps): from 5 s (4 atoms, 3,888 k-points) to 4.1 min (64 atoms, 48 k-points) on 16 vCPUs (AMD EPYC), summing to 4.4 min.", "r²SCAN single point with band energies, 6 runs (4 atoms): from 2 s (800 k-points, bands at 20 k-points) to 4 s (800 k-points, bands at 278 k-points) on 4 vCPUs (AMD EPYC), summing to 16 s.", "r²SCAN single point with band energies, 2 runs (4 atoms): 3 s (864 k-points, bands at 1,223 k-points) and 6 s (800 k-points, bands at 969 k-points) on 16 vCPUs (AMD EPYC).", "The learned potential PET-OMat, first guess at the structure, which DFT may not use (4 atoms): 7 s on 4 vCPUs (Intel Xeon).", "The learned potential PET-MAD, relaxations of the shaken end members, with the choice of their supercell, 2 runs: 21 s (64 atoms) and 29 s (120 atoms) on 4 vCPUs (Intel Xeon).", "HSE06 single point with band energies, 2 runs (4 atoms, 245 k-points, bands at 6 k-points): 21 to 23 s each on 16 vCPUs (AMD EPYC).", "icet and the learned potential PET-MAD, search for a special quasirandom structure, and its relaxation to start DFT from (64 atoms): 24 s on 4 vCPUs (Intel Xeon).", "Together these used 2.7 vCPU-hours.", "Its runs, timed or not, include those on its pure end members."]}}